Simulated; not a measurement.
{"series": "Guests in Ta₂C, on the Ta site", "what_changes": "the guest", "about": "These values are gathered from the members' own records, and the series may have further members that aren't given here. A pair of members is compared in the methods that have both. The methods disagree on it if two put it in opposite orders, each by more than any stated margin, and it's otherwise too close to tell if one is within that margin. Signs are counted likewise. A percentage is null where the mean size is within the margin. Agreement between methods doesn't show that they're right.", "quantities": [{"quantity": "the solution energy from the guest's element, with the replaced atom going to its own pure element, in eV", "methods_and_checks": ["Calculated in the DFT code at 0 K, at r²SCAN's structures, which began from a learned potential's search. The other methods are single points. These solution energies haven't been checked against measurements."], "members": [{"member": "Li", "r²SCAN": 2.92, "PBEsol": 3.12, "RPBE": 2.84, "optB86b-vdW": 2.98}, {"member": "Be", "r²SCAN": 3.34, "PBEsol": 3.39, "RPBE": 3.22, "optB86b-vdW": 3.29}, {"member": "Na", "r²SCAN": 4.54, "PBEsol": 4.84, "RPBE": 4.62, "optB86b-vdW": 4.6}, {"member": "Mg", "r²SCAN": 2.27, "PBEsol": 2.51, "RPBE": 2.33, "optB86b-vdW": 2.36}, {"member": "Al", "r²SCAN": 1.72, "PBEsol": 1.81, "RPBE": 1.74, "optB86b-vdW": 1.75}, {"member": "Si", "r²SCAN": 3.15, "PBEsol": 2.77, "RPBE": 2.94, "optB86b-vdW": 2.9}, {"member": "K", "r²SCAN": 7.76, "PBEsol": 7.62, "RPBE": 7.83, "optB86b-vdW": 7.37}, {"member": "Ca", "r²SCAN": 3.47, "PBEsol": 3.55, "RPBE": 3.56, "optB86b-vdW": 3.31}, {"member": "Sc", "r²SCAN": 0.37, "PBEsol": 0.6, "RPBE": 0.55, "optB86b-vdW": 0.46}, {"member": "Ti", "r²SCAN": -0.25, "PBEsol": -0.1, "RPBE": -0.12, "optB86b-vdW": -0.15}, {"member": "V", "r²SCAN": 0.51, "PBEsol": 0.51, "RPBE": 0.49, "optB86b-vdW": 0.5}, {"member": "Cr", "r²SCAN": 1.67, "PBEsol": 1.45, "RPBE": 1.44, "optB86b-vdW": 1.45}, {"member": "Fe", "r²SCAN": 2.46, "PBEsol": 2.25, "RPBE": 2.21, "optB86b-vdW": 2.23}, {"member": "Co", "r²SCAN": 2.89, "PBEsol": 2.52, "RPBE": 2.51, "optB86b-vdW": 2.51}, {"member": "Ni", "r²SCAN": 2.96, "PBEsol": 2.77, "RPBE": 2.68, "optB86b-vdW": 2.73}, {"member": "Cu", "r²SCAN": 3.47, "PBEsol": 3.48, "RPBE": 3.3, "optB86b-vdW": 3.38}, {"member": "Zn", "r²SCAN": 2.98, "PBEsol": 3.12, "RPBE": 2.96, "optB86b-vdW": 3.01}, {"member": "Ga", "r²SCAN": 2.73, "PBEsol": 2.72, "RPBE": 2.69, "optB86b-vdW": 2.7}, {"member": "Ge", "r²SCAN": 3.53, "PBEsol": 3.18, "RPBE": 3.3, "optB86b-vdW": 3.22}, {"member": "Y", "r²SCAN": 2.0, "PBEsol": 2.07, "RPBE": 2.02, "optB86b-vdW": 1.92}, {"member": "Zr", "r²SCAN": 0.16, "PBEsol": 0.26, "RPBE": 0.21, "optB86b-vdW": 0.19}, {"member": "Nb", "r²SCAN": 0.16, "PBEsol": 0.17, "RPBE": 0.15, "optB86b-vdW": 0.16}, {"member": "Mo", "r²SCAN": 0.96, "PBEsol": 0.74, "RPBE": 0.79, "optB86b-vdW": 0.78}, {"member": "Ru", "r²SCAN": 1.86, "PBEsol": 1.59, "RPBE": 1.62, "optB86b-vdW": 1.63}, {"member": "Rh", "r²SCAN": 2.02, "PBEsol": 1.78, "RPBE": 1.81, "optB86b-vdW": 1.8}, {"member": "Pd", "r²SCAN": 2.74, "PBEsol": 2.5, "RPBE": 2.53, "optB86b-vdW": 2.5}, {"member": "Ag", "r²SCAN": 4.03, "PBEsol": 3.88, "RPBE": 3.88, "optB86b-vdW": 3.84}, {"member": "Cd", "r²SCAN": 3.72, "PBEsol": 3.75, "RPBE": 3.77, "optB86b-vdW": 3.69}, {"member": "In", "r²SCAN": 3.26, "PBEsol": 3.33, "RPBE": 3.42, "optB86b-vdW": 3.33}, {"member": "Sn", "r²SCAN": 3.38, "PBEsol": 3.25, "RPBE": 3.37, "optB86b-vdW": 3.31}, {"member": "Sb", "r²SCAN": 4.22, "PBEsol": 3.76, "RPBE": 4.01, "optB86b-vdW": 3.91}, {"member": "La", "note": "Its own record lists a doubt.", "r²SCAN": 4.81, "PBEsol": 4.43, "RPBE": 4.54, "optB86b-vdW": 4.38}, {"member": "Hf", "r²SCAN": -0.09, "PBEsol": 0.05, "RPBE": 0.04, "optB86b-vdW": -0.01}, {"member": "W", "PBEsol": 0.74, "RPBE": 0.82, "optB86b-vdW": 0.79}, {"member": "Re", "r²SCAN": 1.4, "PBEsol": 1.1, "RPBE": 1.2, "optB86b-vdW": 1.17}, {"member": "Os", "r²SCAN": 2.03, "PBEsol": 1.69, "RPBE": 1.78, "optB86b-vdW": 1.74}, {"member": "Ir", "r²SCAN": 2.03, "PBEsol": 1.75, "RPBE": 1.81, "optB86b-vdW": 1.77}, {"member": "Pt", "r²SCAN": 2.39, "PBEsol": 2.14, "RPBE": 2.19, "optB86b-vdW": 2.14}, {"member": "Au", "note": "Its own record lists a doubt.", "r²SCAN": 3.61, "PBEsol": 3.43, "RPBE": 3.43, "optB86b-vdW": 3.38}, {"member": "Bi", "note": "Its own record lists a doubt.", "r²SCAN": 5.55, "PBEsol": 5.02, "RPBE": 5.29, "optB86b-vdW": 5.13}]}, {"quantity": "the migration barrier of the guest and a vacancy as a pair, along the easiest direction, in eV", "methods_and_checks": ["Calculated in the DFT code at 0 K, at r²SCAN's structures, which began from a learned potential's search. The other methods are single points. In compounds, activation energies were on average 51% off the measured ones, and 9 of 10 were too high. That misses our mark for the values."], "members": [{"member": "Li", "r²SCAN": 3.69, "PBEsol": 3.65, "RPBE": 3.56, "optB86b-vdW": 3.46}, {"member": "Be", "r²SCAN": 3.39, "PBEsol": 3.38, "RPBE": 3.24, "optB86b-vdW": 3.21}, {"member": "Na", "r²SCAN": 4.13, "PBEsol": 4.07, "RPBE": 3.99, "optB86b-vdW": 3.89}, {"member": "Mg", "r²SCAN": 3.76, "PBEsol": 3.77, "RPBE": 3.65, "optB86b-vdW": 3.59}, {"member": "Al", "r²SCAN": 3.41, "PBEsol": 3.46, "RPBE": 3.33, "optB86b-vdW": 3.29}, {"member": "Si", "r²SCAN": 3.68, "PBEsol": 3.43, "RPBE": 3.52, "optB86b-vdW": 3.48}, {"member": "K", "r²SCAN": 5.11, "PBEsol": 4.92, "RPBE": 4.89, "optB86b-vdW": 4.79}, {"member": "Ca", "r²SCAN": 4.39, "PBEsol": 4.3, "RPBE": 4.2, "optB86b-vdW": 4.13}, {"member": "Sc", "r²SCAN": 3.64, "PBEsol": 3.65, "RPBE": 3.53, "optB86b-vdW": 3.47}, {"member": "Ti", "r²SCAN": 3.35, "PBEsol": 3.38, "RPBE": 3.26, "optB86b-vdW": 3.21}, {"member": "V", "r²SCAN": 3.28, "PBEsol": 3.26, "RPBE": 3.17, "optB86b-vdW": 3.1}, {"member": "Cr", "r²SCAN": 3.29, "PBEsol": 3.15, "RPBE": 3.0, "optB86b-vdW": 2.93}, {"member": "Fe", "r²SCAN": 3.24, "PBEsol": 2.82, "RPBE": 2.89, "optB86b-vdW": 2.77}, {"member": "Co", "r²SCAN": 3.02, "PBEsol": 2.99, "RPBE": 2.91, "optB86b-vdW": 2.89}, {"member": "Ni", "r²SCAN": 3.3, "PBEsol": 3.28, "RPBE": 3.21, "optB86b-vdW": 3.18}, {"member": "Cu", "r²SCAN": 3.41, "PBEsol": 3.07, "RPBE": 3.1, "optB86b-vdW": 3.02}, {"member": "Zn", "note": "Its own record lists a doubt.", "r²SCAN": 3.41, "PBEsol": 3.17, "RPBE": 3.19, "optB86b-vdW": 3.21}, {"member": "Ga", "r²SCAN": 3.61, "PBEsol": 3.61, "RPBE": 3.52, "optB86b-vdW": 3.47}, {"member": "Ge", "r²SCAN": 4.52, "PBEsol": 4.27, "RPBE": 4.31, "optB86b-vdW": 4.27}, {"member": "Y", "r²SCAN": 4.25, "PBEsol": 4.2, "RPBE": 4.06, "optB86b-vdW": 4.03}, {"member": "Zr", "r²SCAN": 3.58, "PBEsol": 3.55, "RPBE": 3.44, "optB86b-vdW": 3.47}, {"member": "Nb", "r²SCAN": 3.18, "PBEsol": 3.18, "RPBE": 3.07, "optB86b-vdW": 3.03}, {"member": "Mo", "r²SCAN": 3.21, "PBEsol": 3.35, "RPBE": 3.13, "optB86b-vdW": 3.13}, {"member": "Ru", "note": "Its own record lists a doubt.", "r²SCAN": 3.19, "PBEsol": 2.87, "RPBE": 2.84, "optB86b-vdW": 2.78}, {"member": "Rh", "r²SCAN": 3.24, "PBEsol": 3.23, "RPBE": 3.15, "optB86b-vdW": 3.08}, {"member": "Pd", "note": "Its own record lists a doubt.", "r²SCAN": 3.35, "PBEsol": 3.23, "RPBE": 3.27, "optB86b-vdW": 3.21}, {"member": "Ag", "note": "Its own record lists a doubt.", "r²SCAN": 3.77, "PBEsol": 3.71, "RPBE": 3.68, "optB86b-vdW": 3.65}, {"member": "Cd", "note": "Its own record lists a doubt.", "r²SCAN": 3.94, "PBEsol": 3.9, "RPBE": 3.89, "optB86b-vdW": 3.84}, {"member": "In", "note": "Its own record lists a doubt.", "r²SCAN": 3.92, "PBEsol": 3.95, "RPBE": 3.81, "optB86b-vdW": 3.89}, {"member": "Sn", "note": "Its own record lists a doubt.", "r²SCAN": 4.0, "PBEsol": 3.97, "RPBE": 3.89, "optB86b-vdW": 3.9}, {"member": "Sb", "r²SCAN": 5.23, "PBEsol": 4.99, "RPBE": 4.98, "optB86b-vdW": 4.96}, {"member": "La", "note": "Its own record lists a doubt.", "r²SCAN": 5.04, "PBEsol": 4.84, "RPBE": 4.76, "optB86b-vdW": 4.75}, {"member": "Hf", "r²SCAN": 3.45, "PBEsol": 3.47, "RPBE": 3.35, "optB86b-vdW": 3.3}, {"member": "Ta (the host's own)", "r²SCAN": 3.12, "PBEsol": 3.11, "RPBE": 3.01, "optB86b-vdW": 2.97}, {"member": "W", "r²SCAN": 3.88, "PBEsol": 3.94, "RPBE": 3.75, "optB86b-vdW": 3.72}, {"member": "Re", "note": "Its own record lists a doubt.", "r²SCAN": 3.9, "PBEsol": 3.62, "RPBE": 3.55, "optB86b-vdW": 3.49}, {"member": "Os", "r²SCAN": 3.42, "PBEsol": 3.22, "RPBE": 3.08, "optB86b-vdW": 3.15}, {"member": "Ir", "note": "Its own record lists a doubt.", "r²SCAN": 2.89, "PBEsol": 2.77, "RPBE": 2.7, "optB86b-vdW": 2.68}, {"member": "Pt", "note": "Its own record lists a doubt.", "r²SCAN": 3.07, "PBEsol": 2.92, "RPBE": 2.92, "optB86b-vdW": 2.85}, {"member": "Au", "note": "Its own record lists a doubt.", "r²SCAN": 3.92, "PBEsol": 3.83, "RPBE": 3.8, "optB86b-vdW": 3.78}, {"member": "Bi", "note": "Its own record lists a doubt.", "r²SCAN": 4.79, "PBEsol": 4.12, "RPBE": 4.39, "optB86b-vdW": 4.25}], "agreement": {"margin": 0.05, "PBEsol against r²SCAN": {"on_each_member's_sign": {"agree": 41, "disagree": 0}, "on_each_pair's_order": {"agree": 704, "disagree": 34, "too_close_to_tell": 82}, "mean_difference": -0.107, "mean_absolute_difference_as_percent_of_the_mean_size": 3.3, "mean_absolute_difference_in_changes_between_members_as_percent_of_their_mean_size": 25.6}, "RPBE against r²SCAN": {"on_each_member's_sign": {"agree": 41, "disagree": 0}, "on_each_pair's_order": {"agree": 729, "disagree": 20, "too_close_to_tell": 71}, "mean_difference": -0.17, "mean_absolute_difference_as_percent_of_the_mean_size": 4.6, "mean_absolute_difference_in_changes_between_members_as_percent_of_their_mean_size": 16.1}, "optB86b-vdW against r²SCAN": {"on_each_member's_sign": {"agree": 41, "disagree": 0}, "on_each_pair's_order": {"agree": 720, "disagree": 19, "too_close_to_tell": 81}, "mean_difference": -0.212, "mean_absolute_difference_as_percent_of_the_mean_size": 5.7, "mean_absolute_difference_in_changes_between_members_as_percent_of_their_mean_size": 19.1}}}, {"quantity": "the activation energy at a fixed concentration of vacancies, in eV", "methods_and_checks": ["Calculated in the DFT code at 0 K, at r²SCAN's structures, which began from a learned potential's search. The other methods are single points. In compounds, activation energies were on average 51% off the measured ones, and 9 of 10 were too high. That misses our mark for the values."], "members": [{"member": "Li", "r²SCAN": 2.65, "PBEsol": 2.58, "RPBE": 2.52, "optB86b-vdW": 2.46}, {"member": "Be", "r²SCAN": 2.42, "PBEsol": 2.35, "RPBE": 2.24, "optB86b-vdW": 2.24}, {"member": "Na", "r²SCAN": 2.78, "PBEsol": 2.67, "RPBE": 2.61, "optB86b-vdW": 2.56}, {"member": "Mg", "r²SCAN": 3.01, "PBEsol": 2.9, "RPBE": 2.84, "optB86b-vdW": 2.78}, {"member": "Al", "r²SCAN": 2.9, "PBEsol": 2.84, "RPBE": 2.75, "optB86b-vdW": 2.71}, {"member": "Si", "r²SCAN": 2.58, "PBEsol": 2.62, "RPBE": 2.51, "optB86b-vdW": 2.49}, {"member": "K", "r²SCAN": 2.02, "PBEsol": 2.07, "RPBE": 1.94, "optB86b-vdW": 1.95}, {"member": "Ca", "r²SCAN": 2.94, "PBEsol": 2.78, "RPBE": 2.75, "optB86b-vdW": 2.69}, {"member": "Sc", "r²SCAN": 3.22, "PBEsol": 3.07, "RPBE": 3.03, "optB86b-vdW": 2.96}, {"member": "Ti", "r²SCAN": 3.29, "PBEsol": 3.22, "RPBE": 3.13, "optB86b-vdW": 3.09}, {"member": "V", "r²SCAN": 3.18, "PBEsol": 3.16, "RPBE": 3.07, "optB86b-vdW": 3.02}, {"member": "Cr", "r²SCAN": 2.96, "PBEsol": 3.03, "RPBE": 2.77, "optB86b-vdW": 2.8}, {"member": "Fe", "r²SCAN": 2.63, "PBEsol": 2.3, "RPBE": 2.32, "optB86b-vdW": 2.25}, {"member": "Co", "r²SCAN": 2.3, "PBEsol": 2.27, "RPBE": 2.18, "optB86b-vdW": 2.2}, {"member": "Ni", "r²SCAN": 2.41, "PBEsol": 2.43, "RPBE": 2.35, "optB86b-vdW": 2.37}, {"member": "Cu", "r²SCAN": 2.51, "PBEsol": 2.17, "RPBE": 2.21, "optB86b-vdW": 2.17}, {"member": "Zn", "note": "Its own record lists a doubt.", "r²SCAN": 2.61, "PBEsol": 2.31, "RPBE": 2.34, "optB86b-vdW": 2.38}, {"member": "Ga", "r²SCAN": 2.9, "PBEsol": 2.85, "RPBE": 2.77, "optB86b-vdW": 2.72}, {"member": "Ge", "r²SCAN": 2.85, "PBEsol": 2.89, "RPBE": 2.78, "optB86b-vdW": 2.75}, {"member": "Y", "r²SCAN": 3.15, "PBEsol": 2.98, "RPBE": 2.97, "optB86b-vdW": 2.88}, {"member": "Zr", "r²SCAN": 3.27, "PBEsol": 3.14, "RPBE": 3.11, "optB86b-vdW": 3.11}, {"member": "Nb", "r²SCAN": 3.12, "PBEsol": 3.1, "RPBE": 3.01, "optB86b-vdW": 2.96}, {"member": "Mo", "r²SCAN": 3.07, "PBEsol": 3.26, "RPBE": 3.04, "optB86b-vdW": 3.04}, {"member": "Ru", "note": "Its own record lists a doubt.", "r²SCAN": 2.7, "PBEsol": 2.52, "RPBE": 2.42, "optB86b-vdW": 2.4}, {"member": "Rh", "r²SCAN": 2.57, "PBEsol": 2.67, "RPBE": 2.54, "optB86b-vdW": 2.52}, {"member": "Pd", "note": "Its own record lists a doubt.", "r²SCAN": 2.37, "PBEsol": 1.95, "RPBE": 2.16, "optB86b-vdW": 2.01}, {"member": "Ag", "note": "Its own record lists a doubt.", "r²SCAN": 2.57, "PBEsol": 2.06, "RPBE": 2.29, "optB86b-vdW": 2.13}, {"member": "Cd", "note": "Its own record lists a doubt.", "r²SCAN": 2.79, "PBEsol": 2.2, "RPBE": 2.5, "optB86b-vdW": 2.3}, {"member": "In", "note": "Its own record lists a doubt.", "r²SCAN": 2.75, "PBEsol": 2.24, "RPBE": 2.42, "optB86b-vdW": 2.33}, {"member": "Sn", "note": "Its own record lists a doubt.", "r²SCAN": 2.56, "PBEsol": 2.1, "RPBE": 2.3, "optB86b-vdW": 2.14}, {"member": "Sb", "r²SCAN": 3.03, "PBEsol": 3.12, "RPBE": 2.96, "optB86b-vdW": 2.94}, {"member": "La", "note": "Its own record lists a doubt.", "r²SCAN": 2.06, "PBEsol": 2.14, "RPBE": 2.08, "optB86b-vdW": 2.01}, {"member": "Hf", "r²SCAN": 3.3, "PBEsol": 3.21, "RPBE": 3.15, "optB86b-vdW": 3.08}, {"member": "W", "r²SCAN": 3.67, "PBEsol": 3.79, "RPBE": 3.6, "optB86b-vdW": 3.56}, {"member": "Re", "note": "Its own record lists a doubt.", "r²SCAN": 3.6, "PBEsol": 3.4, "RPBE": 3.33, "optB86b-vdW": 3.25}, {"member": "Os", "r²SCAN": 2.94, "PBEsol": 2.87, "RPBE": 2.71, "optB86b-vdW": 2.77}, {"member": "Ir", "note": "Its own record lists a doubt.", "r²SCAN": 2.19, "PBEsol": 2.01, "RPBE": 2.01, "optB86b-vdW": 1.92}, {"member": "Pt", "note": "Its own record lists a doubt.", "r²SCAN": 2.07, "PBEsol": 1.79, "RPBE": 1.9, "optB86b-vdW": 1.77}, {"member": "Au", "note": "Its own record lists a doubt.", "r²SCAN": 2.26, "PBEsol": 1.75, "RPBE": 2.02, "optB86b-vdW": 1.84}, {"member": "Bi", "note": "Its own record lists a doubt.", "r²SCAN": 1.91, "PBEsol": 1.59, "RPBE": 1.75, "optB86b-vdW": 1.6}], "agreement": {"margin": 0.05, "PBEsol against r²SCAN": {"on_each_member's_sign": {"agree": 40, "disagree": 0}, "on_each_pair's_order": {"agree": 653, "disagree": 48, "too_close_to_tell": 79}, "mean_difference": -0.143, "mean_absolute_difference_as_percent_of_the_mean_size": 6.6, "mean_absolute_difference_in_changes_between_members_as_percent_of_their_mean_size": 45.8}, "RPBE against r²SCAN": {"on_each_member's_sign": {"agree": 40, "disagree": 0}, "on_each_pair's_order": {"agree": 694, "disagree": 12, "too_close_to_tell": 74}, "mean_difference": -0.168, "mean_absolute_difference_as_percent_of_the_mean_size": 6.1, "mean_absolute_difference_in_changes_between_members_as_percent_of_their_mean_size": 20.2}, "optB86b-vdW against r²SCAN": {"on_each_member's_sign": {"agree": 40, "disagree": 0}, "on_each_pair's_order": {"agree": 676, "disagree": 31, "too_close_to_tell": 73}, "mean_difference": -0.224, "mean_absolute_difference_as_percent_of_the_mean_size": 8.1, "mean_absolute_difference_in_changes_between_members_as_percent_of_their_mean_size": 28.9}}}, {"quantity": "the binding energy of the lowest pair of the guest and a vacancy, positive where they attract, in eV", "methods_and_checks": ["Calculated in the DFT code at 0 K, at r²SCAN's structures, which began from a learned potential's search. The other methods are single points. In compounds, activation energies were on average 51% off the measured ones, and 9 of 10 were too high. That misses our mark for the values."], "members": [{"member": "Li", "r²SCAN": 1.03, "PBEsol": 1.07, "RPBE": 1.04}, {"member": "Be", "r²SCAN": 0.97, "PBEsol": 1.03, "RPBE": 1.01, "optB86b-vdW": 0.97}, {"member": "Na", "r²SCAN": 1.35, "PBEsol": 1.4, "RPBE": 1.38, "optB86b-vdW": 1.33}, {"member": "Mg", "r²SCAN": 0.74, "PBEsol": 0.88, "RPBE": 0.81, "optB86b-vdW": 0.81}, {"member": "Al", "r²SCAN": 0.51, "PBEsol": 0.62, "RPBE": 0.57, "optB86b-vdW": 0.58}, {"member": "Si", "r²SCAN": 1.1, "PBEsol": 0.8, "RPBE": 1.01, "optB86b-vdW": 0.98}, {"member": "K", "r²SCAN": 3.09, "PBEsol": 2.86, "RPBE": 2.94, "optB86b-vdW": 2.85}, {"member": "Ca", "r²SCAN": 1.45, "PBEsol": 1.52, "RPBE": 1.45, "optB86b-vdW": 1.44}, {"member": "Sc", "r²SCAN": 0.42, "PBEsol": 0.58, "RPBE": 0.5, "optB86b-vdW": 0.51}, {"member": "Ti", "r²SCAN": 0.06, "PBEsol": 0.16, "RPBE": 0.12, "optB86b-vdW": 0.12}, {"member": "V", "r²SCAN": 0.1, "PBEsol": 0.09, "RPBE": 0.1, "optB86b-vdW": 0.08}, {"member": "Cr", "r²SCAN": 0.33, "PBEsol": 0.11, "RPBE": 0.23, "optB86b-vdW": 0.13}, {"member": "Fe", "r²SCAN": 0.61, "PBEsol": 0.51, "RPBE": 0.57, "optB86b-vdW": 0.52}, {"member": "Co", "r²SCAN": 0.72, "PBEsol": 0.71, "RPBE": 0.74, "optB86b-vdW": 0.69}, {"member": "Ni", "r²SCAN": 0.89, "PBEsol": 0.84, "RPBE": 0.86, "optB86b-vdW": 0.81}, {"member": "Cu", "r²SCAN": 0.9, "PBEsol": 0.9, "RPBE": 0.89, "optB86b-vdW": 0.85}, {"member": "Zn", "note": "Its own record lists a doubt.", "r²SCAN": 0.79, "PBEsol": 0.87, "RPBE": 0.85, "optB86b-vdW": 0.83}, {"member": "Ga", "r²SCAN": 0.71, "PBEsol": 0.76, "RPBE": 0.75, "optB86b-vdW": 0.75}, {"member": "Ge", "r²SCAN": 1.66, "PBEsol": 1.39, "RPBE": 1.54, "optB86b-vdW": 1.52}, {"member": "Y", "r²SCAN": 1.11, "PBEsol": 1.22, "RPBE": 1.09, "optB86b-vdW": 1.15}, {"member": "Zr", "r²SCAN": 0.31, "PBEsol": 0.41, "RPBE": 0.33, "optB86b-vdW": 0.36}, {"member": "Nb", "r²SCAN": 0.06, "PBEsol": 0.07, "RPBE": 0.06, "optB86b-vdW": 0.07}, {"member": "Mo", "r²SCAN": 0.14, "PBEsol": 0.08, "RPBE": 0.09, "optB86b-vdW": 0.1}, {"member": "Ru", "note": "Its own record lists a doubt.", "r²SCAN": 0.5, "PBEsol": 0.35, "RPBE": 0.42, "optB86b-vdW": 0.38}, {"member": "Rh", "r²SCAN": 0.68, "PBEsol": 0.56, "RPBE": 0.62, "optB86b-vdW": 0.57}, {"member": "Pd", "note": "Its own record lists a doubt.", "r²SCAN": 0.99, "PBEsol": 1.28, "RPBE": 1.12, "optB86b-vdW": 1.2}, {"member": "Ag", "note": "Its own record lists a doubt.", "r²SCAN": 1.2, "PBEsol": 1.66, "RPBE": 1.39, "optB86b-vdW": 1.52}, {"member": "Cd", "note": "Its own record lists a doubt.", "r²SCAN": 1.14, "PBEsol": 1.7, "RPBE": 1.39, "optB86b-vdW": 1.54}, {"member": "In", "note": "Its own record lists a doubt.", "r²SCAN": 1.17, "PBEsol": 1.71, "RPBE": 1.39, "optB86b-vdW": 1.56}, {"member": "Sn", "note": "Its own record lists a doubt.", "r²SCAN": 1.45, "PBEsol": 1.87, "RPBE": 1.59, "optB86b-vdW": 1.76}, {"member": "Sb", "r²SCAN": 2.2, "PBEsol": 1.88, "RPBE": 2.02, "optB86b-vdW": 2.03}, {"member": "La", "note": "Its own record lists a doubt.", "r²SCAN": 2.98, "PBEsol": 2.7, "RPBE": 2.68, "optB86b-vdW": 2.74}, {"member": "Hf", "r²SCAN": 0.15, "PBEsol": 0.26, "RPBE": 0.2, "optB86b-vdW": 0.22}, {"member": "W", "r²SCAN": 0.2, "PBEsol": 0.15, "RPBE": 0.15, "optB86b-vdW": 0.16}, {"member": "Re", "note": "Its own record lists a doubt.", "r²SCAN": 0.3, "PBEsol": 0.22, "RPBE": 0.22, "optB86b-vdW": 0.24}, {"member": "Os", "r²SCAN": 0.48, "PBEsol": 0.34, "RPBE": 0.37, "optB86b-vdW": 0.38}, {"member": "Ir", "note": "Its own record lists a doubt.", "r²SCAN": 0.69, "PBEsol": 0.76, "RPBE": 0.69, "optB86b-vdW": 0.76}, {"member": "Pt", "note": "Its own record lists a doubt.", "PBEsol": 1.14, "RPBE": 1.01, "optB86b-vdW": 1.08}, {"member": "Au", "note": "Its own record lists a doubt.", "r²SCAN": 1.66, "PBEsol": 2.08, "RPBE": 1.79, "optB86b-vdW": 1.93}, {"member": "Bi", "note": "Its own record lists a doubt.", "r²SCAN": 2.88, "PBEsol": 2.53, "RPBE": 2.64, "optB86b-vdW": 2.65}]}]}